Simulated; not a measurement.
{"material": "amorphous SiO₂/largely crystalline HfO₂ with an oxide layer of 75% Ba and 25% La", "family": "dipole layers between amorphous silica and largely crystalline hafnia", "design": {"dopant": "Ba", "codopant": "La", "share": 25}, "added_cations_1e14_per_cm2": {"Ba": 5.44, "La": 1.81}, "method": "Learned potentials made this structure. NEP89 quenched the two films, and PET-MAD relaxed them, and then, with every mass set to 25 u, melted the middle of the stack at 5000 K, held it at 3200 K for 4.5 ps, cooled it to 1400 K in 9 ps and then to 100 K, and relaxed it. r²SCAN at 500 eV (PAW, Γ point, dipole correction) then relaxed it for up to 12 steps, towards 0.12 eV/Å. Atoms tagged 0 stayed where the potentials put them, and those tagged 2 moved as one body. The undoped stacks' and crystalline oxides' values were calculated beforehand in the DFT code, with the same PAW files. A threshold shift is the vacuum step of a blank, which is the same stack with a layer of HfO₂, less this stack's.", "check_against_measurements": "This method missed its check: for six elements, differences between mean shifts were 0.32 V off, where 0.25 was allowed and predicting no change gives 0.44. That supports a large change's direction, and not its size. The other quantities are unchecked. No measured shift was compared for Ba.", "limits": "There is no silicon channel, gate metal or fixed charge, and the layer was put at the interface by hand. The potentials have no explicit long-range electrostatics. PET-MAD's energies favour large dipoles more than r²SCAN's do, so it probably exaggerates differences between layers. The slab's free faces can set its gap. The melt's height is fixed by an assumed volume for each oxide, which the added thickness mostly repeats.", "note": "This is one small glass. Its step scatters from glass to glass by 0.6 to 1.2 V, depending on the layer, so only the mean of many is a prediction. A state's shares are as the DFT code divides it among the atoms, and another division would give other shares.", "zero_of_the_shifts": "The blank only adds HfO₂ to HfO₂, which should shift nothing, yet its vacuum step lies 0.26 ± 0.05 V from that of the stack with no layer, for an unknown cause. So the zero of these shifts is unsure by about that much, and those from the blank were mostly more negative than the measured ones.", "threshold_shift_of_all_cells_V": {"mean": -1.266, "standard_error": 0.076, "cells": 128, "mean_from_the_stack_with_no_layer": -1.001}, "r2SCAN": {"vacuum_step_hafnia_less_silica_eV": -0.126, "slab_gap_eV": 3.818, "highest_filled_state_shares": {"O": 0.94, "Si": 0.0, "Hf": 0.03, "Ba": 0.02, "La": 0.01}, "lowest_empty_state_shares": {"O": 0.68, "Si": 0.23, "Hf": 0.01, "Ba": 0.07, "La": 0.01}, "threshold_shift_V": -1.164, "largest_force_left_eV_per_angstrom": 0.118, "dopants": {"Ba": {"effective_coordination_number": 5.36, "oxygen_bond_angstrom": 2.671, "share_of_its_oxygens_on_Si": 0.52, "share_of_its_oxygens_on_Hf": 0.65}, "La": {"effective_coordination_number": 5.33, "oxygen_bond_angstrom": 2.397, "share_of_its_oxygens_on_Si": 0.0, "share_of_its_oxygens_on_Hf": 1.0}}, "Si_O_Si_bridges": 44, "oxygens_on_one_Si": 8, "O_O_bonds": 0}, "structure_from_the_learned_potentials": {"cell_angstrom": [10.5, 10.5, 30.0], "elements": "O O O Si O Si Si Si Si O O O Si O O Si O O Si O Si O O Si O Si O Si O Si O O O O O Si O O Si O Si O O O O O O Si O O O O O O O Si O Si Si Si Si O Si O O O O O Si O O O O Hf O Hf Hf O O O O O O O O O Hf Hf O O O Hf O Hf O O O O Hf O Hf O O O Hf O Hf Hf O O O O Hf Hf Hf O Hf Hf O Hf O O O Hf Hf Hf O O O Hf O Hf O O O O O O O O Hf O O O O O Ba O O O O Ba O O La Ba Ba La Ba O Ba", "tags": "10100111100101111100001100001000111111010101001000010001111010110101010022122122122221112121112222212211211121221221111211112212122111212111122211111111111111111", "positions_angstrom": [[3.242, 5.526, 9.982], [8.64, 5.703, 7.707], [2.076, 9.778, 9.327], [5.654, 4.928, 6.897], [6.681, 10.021, 9.006], [5.929, 0.896, 9.226], [0.026, 5.638, 16.882], [3.253, 6.746, 11.069], [1.835, 4.919, 9.426], [6.353, 4.644, 8.343], [8.553, 8.902, 7.588], [4.079, 8.248, 16.42], [1.719, 0.686, 8.688], [8.946, 1.866, 11.507], [7.252, 7.535, 12.959], [9.364, 0.264, 11.341], [6.828, 1.887, 10.083], [0.368, 10.487, 11.86], [2.967, 1.622, 6.119], [2.766, 3.223, 5.808], [8.082, 9.222, 9.086], [2.188, 3.916, 8.177], [7.757, 8.135, 10.282], [1.68, 0.336, 12.806], [8.873, 7.211, 5.56], [7.969, 4.474, 8.554], [9.904, 9.843, 5.548], [2.728, 4.519, 6.761], [0.738, 5.97, 18.454], [0.227, 0.651, 6.089], [0.451, 7.987, 6.929], [4.494, 1.259, 5.625], [6.679, 3.364, 12.144], [9.178, 10.24, 9.806], [8.252, 4.145, 10.136], [2.671, 8.339, 9.533], [1.836, 1.675, 9.995], [5.783, 9.355, 11.773], [8.563, 2.838, 6.166], [1.804, 1.999, 12.604], [8.208, 5.837, 6.136], [5.081, 3.294, 14.169], [2.876, 1.287, 7.713], [3.853, 3.11, 11.637], [8.455, 3.114, 7.78], [5.592, 3.574, 6.032], [3.556, 6.404, 12.564], [9.53, 8.482, 6.375], [0.432, 0.506, 7.704], [6.58, 5.996, 6.089], [1.726, 0.815, 5.426], [1.821, 7.539, 10.715], [4.114, 5.325, 7.023], [0.811, 6.047, 8.715], [7.326, 1.817, 5.75], [7.288, 8.622, 11.806], [3.138, 10.194, 12.167], [2.276, 2.694, 11.192], [4.651, 0.026, 11.612], [1.43, 6.865, 7.463], [5.175, 2.769, 12.659], [1.761, 5.754, 6.312], [7.726, 2.834, 10.983], [1.408, 4.031, 10.754], [8.563, 4.352, 5.48], [4.099, 7.992, 10.289], [5.712, 1.647, 7.864], [4.588, 0.556, 10.082], [5.797, 2.002, 6.293], [8.343, 9.844, 12.252], [2.737, 7.598, 8.094], [9.898, 2.016, 5.785], [8.155, 3.065, 22.76], [9.628, 10.064, 24.145], [4.309, 1.124, 20.804], [9.63, 3.064, 24.145], [1.791, 8.314, 23.042], [9.55, 8.106, 20.753], [0.424, 4.812, 24.512], [2.904, 6.564, 22.757], [1.482, 1.206, 21.0], [5.625, 6.566, 22.563], [8.483, 1.315, 24.573], [3.232, 4.814, 24.571], [8.153, 6.567, 22.761], [6.735, 8.051, 16.221], [5.321, 2.939, 20.425], [2.874, 10.301, 20.36], [0.424, 8.315, 24.515], [6.365, 4.609, 17.161], [5.624, 10.064, 22.564], [5.937, 10.299, 20.494], [9.409, 4.484, 20.61], [10.427, 6.143, 20.453], [0.378, 3.063, 22.557], [5.672, 1.314, 24.52], [2.906, 3.064, 22.756], [8.484, 8.316, 24.574], [4.378, 3.063, 24.147], [7.006, 1.354, 16.664], [7.042, 1.315, 23.049], [3.231, 1.315, 24.57], [9.483, 9.341, 18.542], [3.898, 4.239, 19.95], [7.043, 4.815, 23.047], [4.212, 1.12, 16.206], [7.848, 4.658, 18.603], [0.035, 9.829, 20.27], [0.375, 10.063, 22.558], [6.584, 4.598, 20.399], [0.376, 6.565, 22.558], [8.485, 4.817, 24.572], [8.014, 8.141, 19.313], [7.04, 8.316, 23.05], [1.793, 4.812, 23.042], [3.564, 3.657, 17.07], [5.302, 6.676, 16.918], [5.313, 2.701, 16.715], [6.344, 6.981, 18.708], [4.375, 10.064, 24.148], [9.507, 1.009, 20.084], [5.027, 5.969, 15.096], [1.195, 3.0, 18.836], [10.477, 2.78, 20.34], [1.792, 1.314, 23.041], [9.629, 6.565, 24.144], [6.778, 8.441, 20.939], [5.673, 4.813, 24.517], [4.416, 9.339, 19.455], [4.376, 6.563, 24.147], [5.628, 3.063, 22.563], [8.514, 0.981, 18.024], [9.052, 4.981, 16.859], [5.513, 2.186, 18.617], [3.231, 8.314, 24.569], [8.822, 6.358, 19.066], [0.424, 1.315, 24.512], [6.885, 1.463, 20.976], [0.024, 7.024, 16.034], [7.09, 10.048, 18.833], [2.455, 4.553, 18.493], [2.903, 10.064, 22.757], [8.152, 10.065, 22.76], [5.672, 8.314, 24.522], [9.742, 0.65, 16.595], [1.538, 4.975, 20.847], [4.678, 8.22, 13.945], [1.469, 10.387, 14.298], [1.588, 10.288, 18.86], [5.27, 1.152, 12.6], [8.751, 2.892, 18.662], [7.306, 5.212, 14.498], [1.819, 8.592, 20.896], [1.235, 4.636, 16.437], [4.786, 6.476, 20.299], [1.845, 8.206, 17.435], [1.586, 1.627, 16.518], [5.449, 9.976, 17.091], [2.907, 4.724, 14.452], [3.64, 6.3, 18.218], [9.128, 9.072, 15.191]]}, "structure_after_r2SCAN": {"cell_angstrom": [10.5, 10.5, 30.0], "elements": "O O O Si O Si Si Si Si O O O Si O O Si O O Si O Si O O Si O Si O Si O Si O O O O O Si O O Si O Si O O O O O O Si O O O O O O O Si O Si Si Si Si O Si O O O O O Si O O O O Hf O Hf Hf O O O O O O O O O Hf Hf O O O Hf O Hf O O O O Hf O Hf O O O Hf O Hf Hf O O O O Hf Hf Hf O Hf Hf O Hf O O O Hf Hf Hf O O O Hf O Hf O O O O O O O O Hf O O O O O Ba O O O O Ba O O La Ba Ba La Ba O Ba", "tags": "10100111100101111100001100001000111111010101001000010001111010110101010022122122122221112121112222212211211121221221111211112212122111212111122211111111111111111", "positions_angstrom": [[3.231, 5.502, 9.924], [8.64, 5.703, 7.707], [2.089, 9.784, 9.316], [5.654, 4.928, 6.897], [6.681, 10.021, 9.006], [5.928, 0.898, 9.228], [-0.433, 5.792, 16.624], [3.21, 6.707, 11.013], [1.812, 4.907, 9.415], [6.353, 4.644, 8.343], [8.553, 8.902, 7.588], [3.635, 8.336, 16.084], [1.719, 0.686, 8.688], [8.915, 1.9, 11.513], [7.15, 7.604, 12.924], [9.326, 0.299, 11.316], [6.826, 1.891, 10.078], [0.335, 10.518, 11.797], [2.967, 1.622, 6.119], [2.766, 3.223, 5.808], [8.082, 9.222, 9.086], [2.188, 3.916, 8.177], [7.748, 8.135, 10.267], [1.62, 0.354, 12.781], [8.873, 7.211, 5.56], [7.969, 4.474, 8.554], [9.904, 9.843, 5.548], [2.728, 4.519, 6.761], [0.269, 6.184, 18.153], [0.227, 0.651, 6.089], [0.451, 7.987, 6.929], [4.494, 1.259, 5.625], [6.604, 3.395, 12.118], [9.158, 10.272, 9.778], [8.234, 4.155, 10.133], [2.658, 8.341, 9.531], [1.792, 1.689, 9.972], [5.749, 9.429, 11.689], [8.563, 2.838, 6.166], [1.728, 2.025, 12.584], [8.208, 5.837, 6.136], [4.929, 3.368, 14.116], [2.876, 1.287, 7.713], [3.798, 3.105, 11.581], [8.455, 3.114, 7.78], [5.592, 3.574, 6.032], [3.448, 6.316, 12.492], [9.53, 8.482, 6.375], [0.432, 0.506, 7.704], [6.58, 5.996, 6.089], [1.726, 0.815, 5.426], [1.788, 7.524, 10.67], [4.114, 5.325, 7.023], [0.811, 6.047, 8.715], [7.326, 1.817, 5.75], [7.231, 8.666, 11.76], [3.087, 10.265, 12.11], [2.225, 2.698, 11.176], [4.612, 0.095, 11.588], [1.43, 6.865, 7.463], [5.099, 2.812, 12.635], [1.761, 5.754, 6.312], [7.684, 2.856, 10.993], [1.36, 4.04, 10.738], [8.563, 4.352, 5.48], [4.072, 7.967, 10.293], [5.712, 1.647, 7.864], [4.562, 0.609, 10.053], [5.797, 2.002, 6.293], [8.285, 9.886, 12.199], [2.737, 7.598, 8.094], [9.898, 2.016, 5.785], [7.54, 3.264, 22.447], [9.014, 10.263, 23.831], [3.72, 1.333, 20.491], [9.016, 3.263, 23.831], [1.176, 8.513, 22.728], [8.962, 8.326, 20.443], [-0.19, 5.011, 24.199], [2.29, 6.763, 22.444], [0.886, 1.382, 20.67], [5.011, 6.765, 22.25], [7.869, 1.514, 24.26], [2.617, 5.013, 24.258], [7.538, 6.766, 22.448], [6.295, 8.192, 16.046], [4.783, 3.126, 20.128], [2.302, 10.492, 20.053], [-0.191, 8.514, 24.202], [5.927, 4.745, 17.005], [5.01, 10.263, 22.25], [5.363, 10.505, 20.174], [8.865, 4.715, 20.241], [9.904, 6.38, 20.134], [-0.237, 3.262, 22.243], [5.058, 1.512, 24.207], [2.292, 3.263, 22.443], [7.869, 8.515, 24.26], [3.764, 3.262, 23.834], [6.504, 1.48, 16.354], [6.427, 1.514, 22.735], [2.616, 1.514, 24.257], [8.922, 9.54, 18.194], [3.368, 4.434, 19.656], [6.428, 5.014, 22.734], [3.722, 1.334, 15.95], [7.396, 4.844, 18.452], [-0.524, 10.016, 19.94], [-0.24, 10.262, 22.244], [6.053, 4.783, 20.195], [-0.239, 6.764, 22.245], [7.87, 5.016, 24.259], [7.446, 8.338, 19.013], [6.425, 8.514, 22.737], [1.179, 5.011, 22.728], [3.12, 3.837, 16.809], [4.832, 6.791, 16.711], [4.892, 2.874, 16.465], [5.815, 7.119, 18.495], [3.76, 10.262, 23.834], [8.938, 1.177, 19.799], [4.715, 6.01, 14.922], [0.673, 3.198, 18.556], [9.914, 2.962, 20.023], [1.178, 1.513, 22.728], [9.014, 6.764, 23.831], [6.189, 8.648, 20.63], [5.058, 5.012, 24.204], [3.843, 9.535, 19.128], [3.761, 6.762, 23.834], [5.013, 3.262, 22.25], [7.996, 1.156, 17.734], [8.628, 5.067, 16.66], [5.046, 2.287, 18.361], [2.616, 8.513, 24.256], [8.339, 6.602, 18.71], [-0.191, 1.514, 24.199], [6.315, 1.651, 20.677], [-0.51, 7.146, 15.74], [6.539, 10.235, 18.533], [1.956, 4.738, 18.199], [2.288, 10.263, 22.444], [7.538, 10.264, 22.447], [5.057, 8.513, 24.209], [9.255, 0.908, 16.315], [0.979, 5.189, 20.548], [4.507, 8.215, 13.749], [1.382, 10.372, 14.25], [1.054, 10.469, 18.522], [5.227, 1.197, 12.6], [8.249, 3.049, 18.41], [7.118, 5.325, 14.496], [1.227, 8.773, 20.577], [0.788, 4.815, 16.158], [4.194, 6.683, 20.034], [1.373, 8.419, 17.026], [1.105, 1.81, 16.311], [4.885, 10.153, 16.81], [2.599, 4.73, 14.299], [3.113, 6.483, 17.921], [8.581, 9.19, 15.098]]}, "run_times": ["melt and quench of 2 cells with the learned potential PET-MAD, 64 runs (161 atoms): 2,527 to 5,559 s each on 4 vCPUs (AMD EPYC, Intel Xeon).", "r²SCAN relaxation, 128 runs (161 atoms): 138 to 1,475 s each on 16 vCPUs (AMD EPYC, Intel Xeon).", "HSE06 single point, 4 runs (161 atoms): 414 to 770 s each on 16 vCPUs (AMD EPYC, Intel Xeon)."]}